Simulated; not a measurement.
{"formula": "Na6OTe2", "space_group": "P-3m1", "property": "effective masses", "method": {"name": "r²SCAN without spin–orbit coupling or phonons, as the bare bands' conductivity masses, averaged over each edge's carriers at 300 K", "program": "The DFT code and BoltzTraP2 26.3.1", "known_error": "In our tests against HSE06 with spin–orbit coupling, r²SCAN's mean masses were 8% off for the electrons of 12 semiconductors and 13% off for the holes of nine, which were mostly too light."}, "notes": ["A carrier's mass is the harmonic mean over directions.", "The distance to the next band is the least at one k-point, among the states within 0.1 eV of the edge.", "Spin–orbit coupling on its heavy atoms can change the masses markedly.", "The remaining notes are on the crystal's structure and ground state.", "The gap in r²SCAN is typically 20 to 30% too narrow, by our tests.", "With spin–orbit coupling a gap in r²SCAN is usually too narrow, so it needn't be nearer the real one than the gap without."], "caution": "Some of these results are doubtful; see the notes after them.", "structure": {"cell": {"a": 6.813, "c": 5.204}, "sites": [["Na", "6i", 0.1665, 0.8335, 0.2185], ["O", "1a", 0, 0, 0], ["Te", "2d", "1/3", "2/3", 0.7217]], "relaxed_in": "r²SCAN", "starting_structure": "a calculated one from the Alexandria database"}, "values": {"electron_mass_mₑ": 0.25, "electron_masses_by_direction_mₑ": {"in the ab plane": 0.24, "along c": 0.27}, "electron_density_of_states_mass_mₑ": 0.24, "effective_density_of_conduction_states_at_300_K_per_cm3": 3e+18, "conduction_bottom_at": "Γ", "distance_to_the_next_conduction_band_eV": 1.53, "hole_mass_mₑ": 1.6, "hole_masses_by_direction_mₑ": {"in the ab plane": 1.5, "along c": 1.7}, "hole_density_of_states_mass_mₑ": 2.8, "effective_density_of_valence_states_at_300_K_per_cm3": 1.2e+20, "valence_top_at": "K", "distance_to_the_next_valence_band_eV": 0.0}, "ground_state": {"method": "r²SCAN", "program": "dft", "energy_above_hull_meV_per_atom": 22, "magnetic_order": "none"}, "notes_on_the_results": {"notes": ["With spin–orbit coupling the valence top is at Γ, so the holes' masses may differ from these."]}, "run_times": {"this_property": ["r²SCAN single point with band energies, 2 runs (9 atoms, 60 k-points): 12 s (bands at 37 k-points) and 21 s (bands at 79 k-points) on 4 vCPUs (Intel Xeon).", "r²SCAN single point with band energies, 4 runs (9 atoms, 60 k-points): from 6 s (bands at 214 k-points) to 12 s (bands at 263 k-points) on 16 vCPUs, summing to 34 s.", "BoltzTraP2, band interpolation and Boltzmann transport (9 atoms, 4 bands, 565 irreducible k-points): 23 s on 4 vCPUs (AMD EPYC).", "Together these used 13 vCPU-minutes."]}}